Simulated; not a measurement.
{"series": "ZrO2 with 4 X on cation sites, 2 Ce on cation sites and 2 anion vacancies, in a cell of 32 formula units, stress-free", "what_changes": "the element X", "about": "These values are gathered from the members' own records, and the series may have further members that aren't given here. A pair of members is compared in the methods that have both. The methods disagree on it if two put it in opposite orders, each by more than any stated margin, and it's otherwise too close to tell if one is within that margin. Signs are counted likewise. A percentage is null where the mean size is within the margin. Agreement between methods doesn't show that they're right.", "quantities": [{"quantity": "the monoclinic (P2₁/c) phase's energy over the polar phase's, in meV per formula unit", "methods_and_checks": ["DFT, from structures that the learned potential PET-MAD proposed. Each semilocal functional has its own relaxations, and any other method is a single point on those of r²SCAN+rVV10. The nearest checks against measurements follow, for r²SCAN+rVV10. The tetragonal phase's energy over the monoclinic's at 0 K, against the heats of that change in hot HfO2 and ZrO2: 28% too high on 2 values (mark 30%); the change is 98% off. This missed our marks. Whether the dopants with which one lab found a high remanent polarisation (Y, La, Sr, Ba, Nd, Sm and Er) favour polar over monoclinic HfO2, at 6.25%, more than those with a low one (Al, Ga, In, Mg, Co and Ni): 42 of 42 pairs go the right way. This met our marks. The order within either group wasn't tested. Which way HfO2's phases move with more Y, Sr, Ba, Mg or Ce, against experiment: 5 of 6 go the right way. This met our marks. The wrong one is Mg's."], "members": [{"member": "Y", "note": "The polar phase isn't kept in LDA. Its own record lists a doubt. The cell that is listed as the polar phase is strongly distorted, and lies 38% of the way to the tetragonal phase.", "r²SCAN+rVV10": 9.2, "r²SCAN": -9.1, "PBEsol": -8.2, "HSE06": -25.7}, {"member": "La", "note": "Its own record lists a doubt. The cell that is listed as the polar phase is strongly distorted, and lies 39% of the way to the tetragonal phase.", "r²SCAN+rVV10": 44.3, "r²SCAN": 28.6, "PBEsol": 27.7, "LDA": 47.2, "HSE06": 16.6}, {"member": "Gd", "note": "No value, as the polar phase distorted past our own limits for counting it as that phase, or changed its variant."}], "agreement": {"margin": 2.0, "all methods": {"on_each_member's_sign": {"agree": 1, "disagree": 1}, "on_each_pair's_order": {"agree": 1, "disagree": 0}}, "r²SCAN against r²SCAN+rVV10": {"on_each_member's_sign": {"agree": 1, "disagree": 1}, "on_each_pair's_order": {"agree": 1, "disagree": 0}, "mean_difference": -17.0, "mean_absolute_difference_as_percent_of_the_mean_size": 63.6, "mean_absolute_difference_in_changes_between_members_as_percent_of_their_mean_size": 7.4}, "PBEsol against r²SCAN+rVV10": {"on_each_member's_sign": {"agree": 1, "disagree": 1}, "on_each_pair's_order": {"agree": 1, "disagree": 0}, "mean_difference": -17.0, "mean_absolute_difference_as_percent_of_the_mean_size": 63.6, "mean_absolute_difference_in_changes_between_members_as_percent_of_their_mean_size": 2.3}, "HSE06 against r²SCAN+rVV10": {"on_each_member's_sign": {"agree": 1, "disagree": 1}, "on_each_pair's_order": {"agree": 1, "disagree": 0}, "mean_difference": -31.3, "mean_absolute_difference_as_percent_of_the_mean_size": 117.0, "mean_absolute_difference_in_changes_between_members_as_percent_of_their_mean_size": 20.5}}}, {"quantity": "the tetragonal (P4₂/nmc) phase's energy over the polar phase's, in meV per formula unit", "methods_and_checks": ["DFT, from structures that the learned potential PET-MAD proposed. Each semilocal functional has its own relaxations, and any other method is a single point on those of r²SCAN+rVV10. The nearest checks against measurements follow, for r²SCAN+rVV10. The tetragonal phase's energy over the monoclinic's at 0 K, against the heats of that change in hot HfO2 and ZrO2: 28% too high on 2 values (mark 30%); the change is 98% off. This missed our marks. Whether the dopants with which one lab found a high remanent polarisation (Y, La, Sr, Ba, Nd, Sm and Er) favour polar over monoclinic HfO2, at 6.25%, more than those with a low one (Al, Ga, In, Mg, Co and Ni): 42 of 42 pairs go the right way. This met our marks. The order within either group wasn't tested. Which way HfO2's phases move with more Y, Sr, Ba, Mg or Ce, against experiment: 5 of 6 go the right way. This met our marks. The wrong one is Mg's."], "members": [{"member": "Y", "note": "The polar phase isn't kept in LDA. Its own record lists a doubt. The cell that is listed as the polar phase is strongly distorted, and lies 38% of the way to the tetragonal phase. Of the Hf and Zr that could have eight bonds in the tetragonal cell, fewer keep them in r²SCAN (46%) than in r²SCAN+rVV10 (77%). So that cell has distorted there, and part of the difference between the functionals is one of structure.", "r²SCAN+rVV10": -35.6, "PBEsol": -34.8, "HSE06": -30.5}, {"member": "La", "note": "Its own record lists a doubt. The cell that is listed as the polar phase is strongly distorted, and lies 39% of the way to the tetragonal phase. The cell that is listed as tetragonal is so only on average. It has distorted with the cell's own period, and only 46% of the Hf and Zr that could have eight bonds keep them. An undistorted tetragonal phase would lie higher.", "r²SCAN+rVV10": -21.7, "r²SCAN": -17.7, "PBEsol": -21.7, "LDA": -31.4, "HSE06": -17.4}, {"member": "Gd", "note": "No value, as the polar phase distorted past our own limits for counting it as that phase, or changed its variant."}]}, {"quantity": "the polar phase's gap, in eV", "methods_and_checks": ["DFT, from structures that the learned potential PET-MAD proposed. Each semilocal functional has its own relaxations, and any other method is a single point on those of r²SCAN+rVV10. The gap counts a defect's level. The nearest checks against measurements follow. The HSE06 gap, against a film of Hf0.5Zr0.5O2: 6% too high on 1 value (mark 10%). This met our marks."], "members": [{"member": "Y", "note": "The polar phase isn't kept in LDA. Its own record lists a doubt. The cell that is listed as the polar phase is strongly distorted, and lies 38% of the way to the tetragonal phase.", "r²SCAN+rVV10": 2.13, "r²SCAN": 2.11, "PBEsol": 1.89, "HSE06": 3.58}, {"member": "La", "note": "Its own record lists a doubt. The cell that is listed as the polar phase is strongly distorted, and lies 39% of the way to the tetragonal phase.", "r²SCAN+rVV10": 2.01, "r²SCAN": 1.99, "PBEsol": 1.78, "LDA": 1.81, "HSE06": 3.47}, {"member": "Gd", "note": "No value, as the polar phase distorted past our own limits for counting it as that phase, or changed its variant."}], "agreement": {"margin": 0.03, "all methods": {"on_each_member's_sign": {"agree": 2, "disagree": 0}, "on_each_pair's_order": {"agree": 1, "disagree": 0}}, "r²SCAN against r²SCAN+rVV10": {"on_each_member's_sign": {"agree": 2, "disagree": 0}, "on_each_pair's_order": {"agree": 1, "disagree": 0}, "mean_difference": -0.02, "mean_absolute_difference_as_percent_of_the_mean_size": 1.0, "mean_absolute_difference_in_changes_between_members_as_percent_of_their_mean_size": 0.0}, "PBEsol against r²SCAN+rVV10": {"on_each_member's_sign": {"agree": 2, "disagree": 0}, "on_each_pair's_order": {"agree": 1, "disagree": 0}, "mean_difference": -0.235, "mean_absolute_difference_as_percent_of_the_mean_size": 11.4, "mean_absolute_difference_in_changes_between_members_as_percent_of_their_mean_size": 8.3}, "HSE06 against r²SCAN+rVV10": {"on_each_member's_sign": {"agree": 2, "disagree": 0}, "on_each_pair's_order": {"agree": 1, "disagree": 0}, "mean_difference": 1.46, "mean_absolute_difference_as_percent_of_the_mean_size": 70.3, "mean_absolute_difference_in_changes_between_members_as_percent_of_their_mean_size": 8.3}}}]}